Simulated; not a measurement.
{"formula": "V3Pd2Pt3", "space_group": "Immm", "property": "plasma frequency and Fermi velocity", "method": {"name": "r²SCAN", "program": "The DFT code and BoltzTraP2 26.3.1", "known_error": "In our tests on 28 metals, its plasma frequencies missed the measured ones by 13% in the median and were mostly too high, most of all in the magnets Fe and FeSn, at 1.7 and 2.6 times the measured."}, "notes": ["BoltzTraP2 interpolated the bands from 9794 irreducible k-points. The sums over the Fermi surface are at 300 K, without spin–orbit coupling. The plasma frequency is Drude's, unscreened. All electrons are taken to have one mean free path λ, which isn't calculated. Correlations that make electrons heavier are left out.", "These are the figures of the magnetic order that is given, and can change much with that order.", "The remaining notes are on the crystal's structure and ground state.", "r²SCAN can give a metal moments that are too large, or that the real one lacks, and can choose the wrong order.", "r²SCAN's large moments on V made several metals' volumes over 5% too large in our tests."], "caution": "The crystal's structure or ground state is in some doubt; see the notes after the results.", "structure": {"cell": {"a": 3.792, "b": 3.898, "c": 15.797}, "sites": [["V", "2a", 0, 0, 0], ["V", "4j", 0.5, 0, 0.3717], ["Pd", "4i", 0, 0, 0.2527], ["Pt", "2c", 0.5, 0.5, 0], ["Pt", "4j", 0.5, 0, 0.1202]], "relaxed_in": "r²SCAN", "starting_structure": "a calculated one from the Alexandria database"}, "values": {"plasma_frequency_eV": 3.08, "rms_fermi_velocity_1e5_m_per_s": 2.41, "resistivity_times_mean_free_path_1e-16_ohm_m2": 13.6, "lowest_plasma_frequency_eV": 2.17, "highest_plasma_frequency_eV": 3.6, "resistivity_times_mean_free_path_along_best_axis_1e-16_ohm_m2": 10.2, "resistivity_times_mean_free_path_along_worst_axis_1e-16_ohm_m2": 25.1}, "ground_state": {"method": "r²SCAN", "program": "dft", "energy_above_hull_meV_per_atom": 57, "magnetic_order": "antiferromagnetic"}, "notes_on_the_results": {"notes": ["The plasma frequency is 3.60 eV along b, 3.29 along a and 2.17 along c, with a root mean square of 3.08. On their own k-mesh, these sums have 0.91 states per eV and atom at the Fermi level.", "The resistivity times λ is 10.2 × 10⁻¹⁶ Ω m² along b, 12.1 along a and 25.1 along c, with a harmonic mean of 13.6.", "The remaining notes are on the crystal's structure and ground state.", "In its magnetic order, a distortion strains the crystal by up to 0.3% and shifts atoms by up to 0.03 Å, which is averaged out in the structure that is given."]}, "run_times": {"this_property": ["r²SCAN single point with band energies, 50 runs (16 atoms, 400 k-points, spin-polarised): from 71 s (bands at 217 k-points) to 2.1 min (bands at 320 k-points) on 16 vCPUs (AMD EPYC), summing to 78 min.", "BoltzTraP2, band interpolation and Boltzmann transport, 3 runs (16 atoms): from 6 s (26 bands, 148 irreducible k-points) to 13 s (30 bands, 1,156 irreducible k-points) on 4 vCPUs (AMD EPYC), summing to 27 s.", "BoltzTraP2, band interpolation and Boltzmann transport, 2 runs (16 atoms, 30 bands): 61 s (3,470 irreducible k-points) and 6.9 min (9,794 irreducible k-points) on 32 vCPUs (AMD EPYC).", "Together these used 25 vCPU-hours."]}}